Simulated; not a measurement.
{"formula": "Cs3AgCa2Cl9", "space_group": "P-3m1", "property": "Bader charges", "method": {"name": "r²SCAN+rVV10, with Bader's analysis of the density", "program": "our DFT code", "known_error": "In our tests on over 100 crystals, our DFT code's and VASP's mean charges of an element differed by 0.01 e in the median, and by about 0.3 e at most, in perchlorates, where our DFT code's match a calculation with all the electrons."}, "notes": ["Sites are numbered by element in the order of the structure's list, and are given only where an element's atoms differ by 0.05 e or more.", "A Bader charge is not an oxidation state: in a salt it's usually smaller, and in an alloy it also counts how the atoms share the space.", "Our own script averages the atoms' charges, and gives any maximum of the density on a bond between two like atoms of a non-metal or metalloid to those atoms.", "Electrons between the atoms, as in an electride, count as an atom's unless the density has a maximum there.", "The remaining notes are on the crystal's structure and ground state.", "Without a U, r²SCAN+rVV10 can turn an insulating oxide or halide with moments into a metal.", "r²SCAN+rVV10 can give a metal moments that are too large, or that the real one lacks, and can choose the wrong order."], "caution": "The crystal's structure or ground state is in some doubt; see the notes after the results.", "structure": {"cell": {"a": 7.478, "c": 9.201}, "sites": [["Cs", "1a", 0, 0, 0], ["Cs", "2d", "1/3", "2/3", 0.3377], ["Ag", "1b", 0, 0, 0.5], ["Ca", "2d", "1/3", "2/3", 0.8294], ["Cl", "3e", 0.5, 0, 0], ["Cl", "6i", 0.1634, 0.8366, 0.6607]], "relaxed_in": "r²SCAN+rVV10", "starting_structure": "a calculated one from the Alexandria database"}, "values": {"mean_charges_e": {"Cs": 0.88, "Ag": 0.89, "Ca": 1.58, "Cl": -0.74}, "charges_of_unlike_sites_e": {"Cl1": -0.82, "Cl2": -0.71}, "mean_basin_volumes_Å3": {"Cs": 38.0, "Ag": 16.0, "Ca": 12.6, "Cl": 32.2}}, "ground_state": {"method": "r²SCAN+rVV10", "program": "our DFT code", "energy_above_hull_meV_per_atom": 53, "magnetic_order": "ferromagnetic", "kind_of_order_is_decided_in_this_method": false}, "notes_on_the_results": {"notes": ["The remaining notes are on the crystal's structure and ground state.", "The magnetic order is undecided, since the lowest states are too close to rank with confidence.", "The Ag ions lie on a symmetry axis and, by a rough count from the net moment, may have their d level partly filled. Uniform strains that split it led to no clearly lower state, but no run started from a Jahn–Teller distortion that alternates from ion to ion. So r²SCAN+rVV10 could have missed a gap that needs such a distortion, or an order of the orbitals or charges.", "The ground state's Fermi level lies less than 0.1 eV below a gap of about 5.0 eV, with 1 hole between them for every 15 atoms."]}, "run_times": {"this_property": ["Our DFT code, r²SCAN+rVV10 single point with Bader charges (15 atoms, 288 k-points, spin-polarised): 78 s on 16 vCPUs (Intel Xeon)."]}}